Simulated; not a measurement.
{"formula": "Nb8Sn2Ge", "space_group": "C2/m", "property": "Bader charges", "method": {"name": "r²SCAN, with Bader's analysis of the density", "program": "our DFT code", "known_error": "In our tests on over 100 crystals, our DFT code's and VASP's mean charges of an element differed by 0.01 e in the median, and by about 0.3 e at most, in perchlorates, where our DFT code's match a calculation with all the electrons."}, "notes": ["Sites are numbered by element in the order of the structure's list, and are given only where an element's atoms differ by 0.05 e or more.", "A Bader charge is not an oxidation state: in a salt it's usually smaller, and in an alloy it also counts how the atoms share the space.", "Our own script averages the atoms' charges, and gives any maximum of the density on a bond between two like atoms of a non-metal or metalloid to those atoms.", "Electrons between the atoms, as in an electride, count as an atom's unless the density has a maximum there.", "The values leave out spin–orbit coupling."], "values": {"mean_charges_e": {"Nb": 0.31, "Sn": -0.75, "Ge": -1.01}, "charges_of_unlike_sites_e": {"Nb1": 0.28, "Nb2": 0.28, "Nb3": 0.29, "Nb4": 0.4}, "mean_basin_volumes_Å3": {"Nb": 17.3, "Sn": 22.0, "Ge": 19.5}}, "structure": {"cell": {"a": 15.906, "b": 4.845, "c": 5.261, "beta": 94.81}, "sites": [["Nb", "4i", 0.0865, 0, 0.5225], ["Nb", "4i", 0.1718, 0, 0.0994], ["Nb", "4i", 0.2665, 0, 0.6627], ["Nb", "4i", 0.4557, 0, 0.7467], ["Sn", "4i", 0.3535, 0, 0.2075], ["Ge", "2a", 0, 0, 0]], "relaxed_in": "r²SCAN", "starting_structure": "a calculated one from the Alexandria database"}, "ground_state": {"method": "r²SCAN", "program": "our DFT code", "energy_above_hull_meV_per_atom": 112, "magnetic_order": "none"}, "run_times": {"this_property": ["Our DFT code, r²SCAN single point with Bader charges (11 atoms, 420 k-points): 24 s on 16 vCPUs (Intel Xeon)."]}}